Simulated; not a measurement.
{"formula": "NaBC4O8", "space_group": "Cmcm", "property": "electric field gradients and quadrupole couplings", "method": {"name": "r²SCAN", "program": "dft", "known_error": "In our tests on 74 crystals, 83 quadrupole couplings of various elements lay typically 10% from the measured ones, and within 25% four times in five, though small ones can be far off."}, "notes": ["The gradients are for atoms at rest. Vzz is the tensor's principal value of largest size. A coupling is the size of eQVzz/h, for the isotope's tabulated quadrupole moment Q (Stone, IAEA, INDC(NDS)-0833, 2021). A site's number counts its element's sites in the structure's order.", "The remaining notes are on the crystal's structure and ground state.", "The gap in r²SCAN is typically 20 to 30% too narrow, by our tests."], "caution": "Some of these results are doubtful; see the notes after them.", "values": {"sites": {"Na": {"Vzz_1e21_V_per_m2": 1.05, "asymmetry": 0.45, "isotope": "23Na", "quadrupole_coupling_size_MHz": 2.64, "highest_NQR_line_MHz": 1.36}, "B": {"Vzz_1e21_V_per_m2": -0.49, "asymmetry": 0.19, "Vzz_axis": "along b", "isotope": "11B", "quadrupole_coupling_size_MHz": 0.481, "highest_NQR_line_MHz": 0.242}, "C1": {"Vzz_1e21_V_per_m2": 3.62, "asymmetry": 0.85}, "C2": {"Vzz_1e21_V_per_m2": 3.51, "asymmetry": 0.82}, "O1": {"Vzz_1e21_V_per_m2": -13.9, "asymmetry": 0.08, "isotope": "17O", "quadrupole_coupling_size_MHz": 8.6, "highest_NQR_line_MHz": 2.58}, "O2": {"Vzz_1e21_V_per_m2": 11.5, "asymmetry": 0.07, "isotope": "17O", "quadrupole_coupling_size_MHz": 7.13, "highest_NQR_line_MHz": 2.14}, "O3": {"Vzz_1e21_V_per_m2": 11.3, "asymmetry": 0.0, "isotope": "17O", "quadrupole_coupling_size_MHz": 6.97, "highest_NQR_line_MHz": 2.09}, "O4": {"Vzz_1e21_V_per_m2": -14.0, "asymmetry": 0.04, "isotope": "17O", "quadrupole_coupling_size_MHz": 8.64, "highest_NQR_line_MHz": 2.59}}}, "structure": {"cell": {"a": 8.075, "b": 10.301, "c": 7.795}, "sites": [["Na", "4c", 0, 0.068, 0.25], ["B", "4c", 0, 0.5671, 0.25], ["C", "8f", 0, 0.2247, 0.652], ["C", "8g", 0.0948, 0.3587, 0.25], ["O", "8f", 0, 0.1288, 0.5632], ["O", "8f", 0, 0.3465, 0.5997], ["O", "8g", 0.1458, 0.48, 0.25], ["O", "8g", 0.1793, 0.2621, 0.25]], "relaxed_in": "r²SCAN", "starting_structure": "a measured one from the Crystallography Open Database"}, "ground_state": {"method": "r²SCAN", "program": "dft", "energy_above_hull_meV_per_atom": 82, "magnetic_order": "none"}, "notes_on_the_results": {"notes": ["By Löwdin's projections, B's p orbital along the axis of Vzz holds 0.55 electrons, and the two across it 0.56 each on average. These counts move charge from anions to cations, so they compare only between sites with like neighbours, and to about 0.03 electron. In our tests an imbalance of under 0.2 electron followed the gradient poorly.", "Where the asymmetry is near 1, Vzz's sign and axis say little."]}, "run_times": {"this_property": ["r²SCAN single point with electric field gradients (28 atoms, 128 k-points): 7 s on 16 vCPUs (AMD EPYC).", "r²SCAN single point (28 atoms, 128 k-points): 10 s on 16 vCPUs (AMD EPYC).", "Together these used 4.5 vCPU-minutes."]}}